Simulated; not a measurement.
{"formula": "Mg3IrGa3", "space_group": "C2/m", "property": "optical response and colour of a metal", "method": {"name": "r²SCAN", "program": "dft", "known_error": "In our tests on 21 metals, its reflectance near 633 nm missed the measured one by 4 percentage points in the median, but by 19 to 28 in copper, TiN and AuAl₂, and in an earlier test by 38 in VN."}, "notes": ["The spectrum is that of independent particles, without local fields or spin–orbit coupling. The free electrons' damping isn't calculated, but taken as 0.1 eV. The transitions between bands are smeared by 0.1 eV, and their lifetimes, which would smooth peaks and dips, are left out.", "A reflectance is a flat surface's at normal incidence, and the colour is that of its mirror reflection in daylight. They and ε are means over polarisations. The film is free-standing and has that mean ε, and the sunlight is AM1.5G. The sphere is far smaller than the wavelength, and a value for a range is a mean over photon energy.", "The lowest plasmon is taken as the first energy at which ε₁ rises through zero with an ε₂ under 2, or under 5 if that zero is sharp. The strongest peak of energy loss can lie far higher. Over 8 eV ε₁ often grazes zero, so the plasmon can be many eV wide, and another zero could have counted. Its energy hasn't been tested against measurement."], "values": {"unscreened_plasma_energy_of_free_electrons_eV": 4.96, "least_unscreened_plasma_energy_over_polarisations_eV": 3.25, "polarisation_of_plasmon_and_onset": "in the direction in which the crystal conducts best", "lowest_plasmon_eV": 14.51, "interband_onset_eV": null, "reflectance_percent": {"450 nm": 59, "550 nm": 60, "633 nm": 65, "650 nm": 66}, "permittivity_at_633_nm": {"ε1": -9.2, "ε2": 17}, "interband_ε2": {"0.5 eV": 104, "0.75 eV": 57, "1 eV": 37, "1.25 eV": 27, "1.5 eV": 23, "2 eV": 16, "3 eV": 14, "5 eV": 5.3}, "plasmonic_quality_−ε1/ε2_at_633_nm": 0.55, "colour_CIELAB": {"L*": 82, "a*": 3, "b*": 2, "C*": 3}, "sunlight_absorbed_by_an_opaque_piece_percent": 32, "daylight_through_a_10_nm_film_percent": 26, "width_of_hyperbolic_range_eV": 0.0, "absorption_of_a_small_sphere_in_water_um2_per_um3": {"400 to 700 nm": 16, "700 to 1350 nm": 4.0}, "mean_interband_ε2_from_800_to_2500_nm": 44}, "structure": {"cell": {"a": 9.87, "b": 3.84, "c": 14.302, "beta": 106.83}, "sites": [["Mg", "4i", 0.0119, 0, 0.3759], ["Mg", "4i", 0.1132, 0, 0.9219], ["Mg", "4i", 0.2494, 0, 0.2413], ["Ir", "4i", 0.2729, 0, 0.6238], ["Ga", "4i", 0.3517, 0, 0.4689], ["Ga", "4i", 0.3897, 0, 0.9243], ["Ga", "4i", 0.4768, 0, 0.7735]], "relaxed_in": "r²SCAN", "starting_structure": "a calculated one from the Alexandria database"}, "ground_state": {"method": "r²SCAN", "program": "dft", "energy_above_hull_meV_per_atom": 66, "magnetic_order": "none"}, "notes_on_the_results": {"notes": ["The free electrons' plasma energy is 4.96 eV (6.5 along b, 4.6 nearly perpendicular to the ab plane and 3.3 at 4° from a). The plasmon is given for light polarised in the direction in which the crystal conducts best. With the transitions between bands, the lowest plasmon lies at 14.51 eV, where that polarisation's ε₁ rises through zero and ε₂, with the free electrons' part, is 0.51.", "For light polarised in the direction in which the crystal conducts best, the ε₂ of the transitions between bands is already over 1 at 0.3 eV, the lowest energy that is looked at, so no onset is given. A clear window, in which it stays under 1 just above the plasmon, is looked for only where the plasmon lies under 5 eV.", "At 633 nm, by axis, ε is −16 + 12i along b, −12 + 21i at 7° from c and 0.55 + 18i nearly perpendicular to the bc plane. Depending on the polarisation, the reflectance runs from 51 to 76%, a contrast of 25 points.", "The absorption of a small sphere of it in water has no strong, clear peak between 0.5 and 5 eV, but rises to 99 μm² per μm³ by 5 eV. The sphere's plasmon needs ε₁ near −3.5 and a small ε₂.", "From 1.91 eV to 2.68 eV, ε₁ is negative for one polarisation and positive for another, and that is the widest of several such stretches. But to count as hyperbolic it has to be larger in size than ε₂ in both, and no such range is 0.05 eV wide. Within that stretch it comes nearest at 2.24 eV, where ε is −9.5 + 9.6i along b and 3.4 + 18i at 4° from a."]}, "run_times": {"this_property": ["r²SCAN single point with independent-particle optics (14 atoms, 225 k-points, 175 bands, k·p interpolation between the k-points): 47 s on 16 vCPUs (AMD EPYC)."]}}